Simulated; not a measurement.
{"formula": "Mg5Rh4Ag", "space_group": "P4/mmm", "property": "orbital make-up of the electronic states", "method": {"name": "r²SCAN, with Löwdin's projections of the states", "program": "our DFT code", "known_error": "In our tests on 61 crystals, our DFT code and VASP agreed within 0.05 eV on a centre and 1 point on a share nine times in ten, but another choice of orbitals often changes a share by 10 to 60% of itself, and typically moves a centre by 0.1 eV, or by 0.3 for an early metal's d and 0.7 for a metal's p."}, "notes": ["Our DFT code projects the states on free atoms' orbitals, made orthogonal by Löwdin's method, and our own script averages over energy, so counts and shares are approximate.", "A shell's centre is the mean energy of the middle 80% of its filled states, over all its element's atoms, and its marks are the means around their 10% and 90% points. Its count includes its share of the bonds, so a formally empty shell has one too.", "Energies are from the Fermi level, and states are counted down to −12 eV. A shell may have gaps between its marks, so its centre is a mean and needn't be a level. Weight in a distant band can pull a mark far out, and the centre too.", "Densities of states are of both spins, and are converged to about 5%, except beside narrow peaks and in dips. Those at the Fermi level are averaged over about 0.1 eV, so beside a steep edge they take in its tail."], "caution": "Some of these results are doubtful; see the notes after them.", "values": {"filled_shells": {"Rh 4d": {"electrons_per_atom": 8.9, "centre_eV": -1.81, "lower_mark_eV": -3.3, "upper_mark_eV": -0.6}, "Ag 4d": {"electrons_per_atom": 9.9, "centre_eV": -5.44, "lower_mark_eV": -6.1, "upper_mark_eV": -4.5}}, "states_at_the_fermi_level_per_eV_per_atom": 0.38, "mean_states_per_eV_per_atom_in_ranges_from_the_fermi_level": {"−1.5 to 0 eV": 1.19, "−0.3 to 0 eV": 0.44, "0 to 0.3 eV": 0.36, "0 to 1.5 eV": 0.29}, "shares_at_the_fermi_level_percent": {"Rh 4d": 54, "Ag 4d": 1, "the rest": 45}, "states_at_the_fermi_level_per_eV_per_atom_of_its_element": {"Rh 4d": 0.51, "Ag 4d": 0.022}}, "structure": {"cell": {"a": 3.14, "c": 15.557}, "sites": [["Mg", "1a", 0, 0, 0], ["Mg", "2g", 0, 0, 0.1942], ["Mg", "2g", 0, 0, 0.3849], ["Rh", "2h", 0.5, 0.5, 0.0974], ["Rh", "2h", 0.5, 0.5, 0.2941], ["Ag", "1d", 0.5, 0.5, 0.5]], "relaxed_in": "r²SCAN", "starting_structure": "a calculated one from the Alexandria database"}, "ground_state": {"method": "r²SCAN", "program": "our DFT code", "energy_above_hull_meV_per_atom": 15, "magnetic_order": "none"}, "notes_on_the_results": {"notes": ["Within 1.5 eV of the Fermi level the density of states, per eV and atom and averaged over about 0.1 eV, is highest (1.78) at −0.90 eV. It stays above half of that from −1.68 to −0.38 eV, which reaches beyond those 1.5 eV. Within 1.5 eV of the Fermi level it is lowest (0.25) at +1.35 eV.", "The rest of the states lies in shells that aren't named, such as most elements' outer s, or in no orbital, as between the atoms. At the Fermi level it is so large that the named shells are a poor description. Most metals' empty p shells aren't projected on, so their neighbours' counts and shares take in part of that weight."]}, "run_times": {"this_property": ["Our DFT code, r²SCAN single point with density of states (10 atoms, 363 k-points, 2,205-point k-mesh for the density of states): 16 s on 16 vCPUs (AMD EPYC)."]}}